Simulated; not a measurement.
{"formula": "Na8OBr3Cl3", "space_group": "R-3m", "property": "band gap", "method": {"name": "HSE06, without phonons or spin–orbit coupling, but for the values that name the coupling", "program": "dft", "known_error": "In our tests on 150 semiconductors to which it gave 1 to 4 eV, HSE06 missed the measured gap by 0.3 eV on average, and was up to about 1 eV too narrow in ionic ones."}, "structure": {"cell": {"a": 7.945, "c": 19.981}, "sites": [["Na", "6c", 0, 0, 0.2552], ["Na", "18h", 0.1358, 0.8642, 0.0645], ["O", "3a", 0, 0, 0], ["Br", "9d", 0.5, 0, 0.5], ["Cl", "9e", 0.5, 0, 0]], "relaxed_in": "r²SCAN+rVV10", "starting_structure": "a calculated one from the Alexandria database"}, "values": {"band_gap_eV": 3.78, "gap_type": "direct", "valence_top_at": "Γ", "conduction_bottom_at": "Γ", "least_direct_gap_eV": 3.78, "band_gap_with_spin_orbit_eV": 3.78}, "ground_state": {"method": "r²SCAN+rVV10", "program": "dft", "energy_above_hull_meV_per_atom": 40, "band_gap_eV": 2.77, "magnetic_order": "none"}, "notes_on_the_results": {"notes": ["Spin–orbit coupling doesn't change the gap in r²SCAN on this structure, and so is taken not to change HSE06's."]}, "run_times": {"this_property": ["HSE06 single point with band energies (15 atoms, 3×3×3 k-mesh, bands at 3 k-points): 24 s on 16 vCPUs (Intel Xeon).", "r²SCAN single point, 2 runs (15 atoms): 4 s (3×3×3 k-mesh) and 7 s (5×5×5 k-mesh) on 4 vCPUs (AMD EPYC).", "r²SCAN single point with band energies, 2 runs (15 atoms, 3×3×3 k-mesh): 9 s (bands at 39 k-points) and 9 s (bands at 3 k-points) on 4 vCPUs.", "r²SCAN+SOC single point with band energies (15 atoms, 3×3×3 k-mesh, with a search for the band edges over many further k-points): 12 s on 16 vCPUs (Intel Xeon).", "Together these used 12 vCPU-minutes.", "Of these, the runs added for a study of the band edges with spin–orbit coupling (methods run: r²SCAN, r²SCAN+SOC) used 5.1 vCPU-minutes.", "A calculation may also rest on runs that weren't added for it."]}}